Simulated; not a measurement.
{"formula": "Ca2SeS", "space_group": "P4/mmm", "property": "electric field gradients and quadrupole couplings", "method": {"name": "r²SCAN", "program": "dft", "known_error": "In our tests on 74 crystals, 83 quadrupole couplings of various elements lay typically 10% from the measured ones, and within 25% four times in five, though small ones can be far off."}, "notes": ["The gradients are for atoms at rest. Vzz is the tensor's principal value of largest size. A coupling is the size of eQVzz/h, for the isotope's tabulated quadrupole moment Q (Stone, IAEA, INDC(NDS)-0833, 2021). A site's number counts its element's sites in the structure's order.", "The remaining notes are on the crystal's structure and ground state.", "The gap in r²SCAN is typically 20 to 30% too narrow, by our tests."], "caution": "The crystal's structure or ground state is in some doubt; see the notes after the results.", "structure": {"cell": {"a": 4.115, "c": 5.819}, "sites": [["Ca", "1a", 0, 0, 0], ["Ca", "1d", 0.5, 0.5, 0.5], ["Se", "1b", 0, 0, 0.5], ["S", "1c", 0.5, 0.5, 0]], "relaxed_in": "r²SCAN", "starting_structure": "a calculated one from the Alexandria database"}, "values": {"sites": {"Ca1": {"Vzz_1e21_V_per_m2": -0.36, "asymmetry": 0.0, "isotope": "43Ca", "quadrupole_coupling_size_MHz": 0.355, "highest_NQR_line_MHz": 0.076}, "Ca2": {"Vzz_1e21_V_per_m2": 0.36, "asymmetry": 0.0, "isotope": "43Ca", "quadrupole_coupling_size_MHz": 0.353, "highest_NQR_line_MHz": 0.076}, "Se": {"Vzz_1e21_V_per_m2": 0.034, "asymmetry": 0.0}, "S": {"Vzz_1e21_V_per_m2": -0.017, "asymmetry": 0.0, "Vzz_axis": "along c (towards a neighbouring Ca)", "isotope": "33S", "quadrupole_coupling_size_MHz": 0.028, "highest_NQR_line_MHz": 0.014}}}, "ground_state": {"method": "r²SCAN", "program": "dft", "energy_above_hull_meV_per_atom": 16, "magnetic_order": "none"}, "notes_on_the_results": {"notes": ["By Löwdin's projections, S's p orbital along the axis of Vzz holds 1.67 electrons, and the two across it 1.67 each on average. These counts move charge from anions to cations, so they compare only between sites with like neighbours, and to about 0.03 electron. In our tests an imbalance of under 0.2 electron followed the gradient poorly.", "The remaining notes are on the crystal's structure and ground state.", "Another structure of this formula, one from Alexandria in space group R-3m, lies 9 meV per atom below the crystal."]}, "run_times": {"this_property": ["r²SCAN single point with electric field gradients (4 atoms, 392 k-points): 4 s on 4 vCPUs (AMD EPYC).", "r²SCAN single point (4 atoms, 392 k-points): 6 s on 4 vCPUs (AMD EPYC).", "Together these used 40 vCPU-seconds."]}}